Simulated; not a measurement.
{"material": "amorphous Si₅₆Al₂₃Mg₂₁ oxide", "nominal_atomic_percent": {"Al": 8.6, "Mg": 7.85, "O": 62.62, "Si": 20.93}, "how_its_cells_were_made": "The learned potential PET-MAD-S 1.6 cooled 6 melts of about 100 atoms (starting temperature 3800 to 4400 K) at 83 to 97 K/ps, with its pressure corrected to DFT's, to 45% of their starting temperature, and then to 300 K in a few ps. VASP, in r²SCAN+rVV10 without spin, then relaxed each glass's atoms and volume at 0 K. Springs kept the hot anions from pairing. So fast a quench leaves more disorder than a real glass has, and the composition may really crystallise or unmix.", "cell": "Number 2 of 6. One cell's values scatter about the glass's.", "atoms_in_the_cell": {"Al": 8, "Mg": 8, "O": 62, "Si": 21}, "structure": {"method": "A learned potential's quench, last relaxed in r²SCAN+rVV10 by our DFT code.", "cubic_cell_side_angstrom": 10.707, "positions_angstrom": {"Al": [[1.89, 0.78, 2.47], [0.78, 2.15, 10.5], [6.88, 2.4, 1.97], [3.86, 3.28, 9.55], [4.97, 4.28, 4.03], [3.33, 0.76, 10.53], [2.21, 7.95, 6.89], [7.96, 7.38, 6.97]], "Mg": [[6.14, 5.79, 8.55], [9.04, 9.28, 5.35], [4.42, 9.67, 8.7], [3.84, 7.15, 3.92], [1.95, 3.92, 4.06], [9.56, 4.39, 1.87], [0.5, 0.55, 5.1], [3.51, 4.4, 6.6]], "O": [[3.68, 9.7, 10.66], [5.3, 2.91, 2.79], [10.35, 1.97, 9.24], [10.66, 4.7, 8.11], [10.26, 6.35, 1.28], [7.09, 3.98, 1.22], [1.87, 1.11, 6.34], [4.02, 7.23, 10.46], [5.56, 4.24, 9.65], [6.58, 6.26, 0.07], [6.41, 0.95, 1.2], [10.24, 5.53, 5.73], [8.43, 7.9, 0.28], [6.09, 10.29, 9.39], [9.07, 3.16, 5.42], [10.19, 9.88, 9.61], [0.3, 1.25, 3.17], [2.98, 0.4, 8.73], [3.86, 8.27, 7.45], [4.8, 5.78, 7.09], [4.53, 5.07, 1.19], [6.84, 1.7, 5.58], [5.21, 7.67, 5.16], [0.15, 9.27, 4.96], [8.7, 5.28, 3.66], [9.57, 0.08, 1.33], [0.96, 7.46, 3.21], [1.98, 10.02, 3.36], [3.64, 8.06, 2.23], [3.04, 4.86, 9.74], [8.02, 7.4, 5.17], [7.34, 7.17, 2.56], [8.7, 1.23, 7.35], [9.14, 0.49, 5.02], [4.53, 0.84, 6.74], [2.48, 2.42, 10.45], [2.03, 6.17, 1.11], [10.41, 2.7, 1.1], [0.09, 4.09, 3.49], [1.05, 8.92, 7.7], [1.23, 0.47, 0.6], [3.49, 5.16, 4.07], [4.71, 3.16, 5.4], [10.34, 7.33, 9.31], [8.32, 3.48, 8.42], [9.14, 8.63, 7.34], [1.63, 4.01, 6.0], [7.74, 1.54, 9.87], [6.28, 5.36, 4.21], [2.71, 2.24, 3.36], [9.1, 5.25, 10.17], [3.39, 2.87, 7.88], [0.64, 8.63, 0.9], [6.37, 7.68, 7.6], [8.15, 5.89, 7.85], [4.85, 0.81, 4.14], [3.59, 0.84, 1.69], [4.86, 1.78, 10.09], [2.47, 8.09, 5.14], [5.89, 8.65, 0.97], [1.8, 6.29, 7.12], [8.47, 2.23, 2.68]], "Si": [[6.29, 0.87, 10.27], [0.77, 5.13, 6.75], [0.0, 10.05, 0.42], [4.19, 1.67, 2.95], [4.25, 8.48, 0.84], [5.95, 4.79, 0.42], [5.02, 7.36, 6.69], [9.53, 6.78, 10.58], [1.4, 8.75, 4.13], [7.48, 6.37, 3.97], [9.73, 4.44, 4.64], [9.14, 4.83, 8.57], [0.94, 7.21, 1.65], [8.43, 1.69, 5.81], [5.24, 1.61, 5.52], [3.03, 1.32, 7.39], [7.02, 7.55, 1.02], [3.36, 5.83, 0.23], [8.82, 1.97, 8.78], [10.38, 8.74, 8.44], [9.8, 1.52, 2.13]]}}, "density": {"method": "The volume that VASP's r²SCAN+rVV10 gave after the learned potential's quench.", "known_error": "It was 4% from the measured density (root mean square) in 45 oxide glasses and dense films.", "g_per_cm3": 2.69}, "thermal_conductivity": {"method": "Calculated by the harmonic theory of Allen and Feldman, in r²SCAN+rVV10 without spin, by our plane-wave PAW DFT code. That relaxed the cell's atoms again at its volume, to 0.003 eV/Å, and found its force constants by perturbation theory, at 500 eV and Γ. They were interpolated to 4×4×4 wavevectors, with the long-ranged forces of the Born charges. A mode's diffusivity sums its couplings to the others by the heat flux, and we gave that sum's delta function a Gaussian's standard deviation of 1.5 meV, which is four spacings of the lower half of the modes. The modes have Bose–Einstein statistics, and the structure is frozen at every temperature. Anharmonicity, the long free paths of sound waves, any electrons' heat and a film's interfaces are left out.", "known_error": "It usually reads low, and it failed its check on films. For about 55 bulk oxide glasses at room temperature, it gave a median 0.8 of the measured value, and 0.65 to 1.1 for eight in ten. About a quarter of those were measured as diffusivities, which we multiplied by our own heat capacities. For 19 oxide and nitride films the median was 0.8 too, but that range was 0.5 to 1.6, and it predicted the changes between one laboratory's films no better than assuming none. In–Zn and In–Ga–Zn oxides read 0.45 to 0.75, and no oxide of Hf or Zr could be checked. Other temperatures are nearly unchecked, and the cold values can be much lower still, as Si₃N₄'s was at 100 K.", "at_300_k_w_per_m_k": 1.03, "along_x_y_and_z_at_300_k_w_per_m_k": [1.14, 0.941, 0.995], "by_temperature_w_per_m_k": {"100 K": 0.471, "150 K": 0.685, "200 K": 0.837, "250 K": 0.946, "300 K": 1.03, "400 K": 1.13, "500 K": 1.2, "600 K": 1.24}}, "dielectric_response": {"method": "Perturbation theory in r²SCAN+rVV10 by our DFT code, on a shifted 2×2×2 mesh, with the ions' part from the harmonic modes at Γ. One soft mode can dominate that part in a cell.", "known_error": "These weren't themselves checked against measurements. In 356 oxide cells both constants were a median 2% above those of a method in VASP, whose static constant erred by about 25% against measured oxides. That one was 1.6 to 1.8 times too high for five of nine films with much La or Zr, and only 0.4 to 0.6 of the four highest measured constants, those of Nb₂O₅, SrTa₂O₆, LaLuO₃ and a bismuth borate.", "electronic_dielectric_constant": 2.48, "static_dielectric_constant": 6.5, "mean_born_charges_e": {"Al": 2.72, "Mg": 2.05, "O": -1.68, "Si": 3.15}}, "run_times": ["r²SCAN+rVV10 relaxation, perturbation theory with a field and Allen–Feldman sums in our DFT code (99 atoms): 335 s on 16 vCPUs (AMD EPYC)."]}